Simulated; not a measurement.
{"formula": "CdBeS2", "space_group": "I-42d", "property": "band gap", "method": {"name": "HSE06, without phonons or spin–orbit coupling, but for the values that name the coupling", "program": "dft", "known_error": "In our tests on 150 semiconductors to which it gave 1 to 4 eV, HSE06 missed the measured gap by 0.3 eV on average, and was up to about 1 eV too narrow in ionic ones."}, "structure": {"cell": {"a": 5.47, "c": 10.183}, "sites": [["Cd", "4a", 0, 0, 0], ["Be", "4b", 0, 0, 0.5], ["S", "8d", 0.3137, 0.25, 0.125]], "relaxed_in": "r²SCAN", "starting_structure": "a calculated one from the Alexandria database"}, "values": {"band_gap_eV": 3.53, "gap_type": "direct", "valence_top_at": "Γ", "conduction_bottom_at": "Γ", "least_direct_gap_eV": 3.53, "band_gap_with_spin_orbit_eV": 3.52}, "ground_state": {"method": "r²SCAN", "program": "dft", "energy_above_hull_meV_per_atom": 36, "band_gap_eV": 2.97, "magnetic_order": "none"}, "notes_on_the_results": {"notes": ["The gap with spin–orbit coupling is HSE06's, less the 0.01 eV that the coupling takes from the gap in r²SCAN on this structure."]}, "run_times": {"this_property": ["HSE06 single point (8 atoms, 75 k-points): 9 s on 16 vCPUs (AMD EPYC).", "r²SCAN+SOC single point with band energies (8 atoms, 75 k-points, with a search for the band edges over many further k-points): 16 s on 16 vCPUs (AMD EPYC).", "Together these used 6.7 vCPU-minutes.", "Of these, the runs added for a study of the band edges with spin–orbit coupling (methods run: r²SCAN+SOC) used 4.3 vCPU-minutes.", "A calculation may also rest on runs that weren't added for it."]}}